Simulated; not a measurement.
{"formula": "NiAl", "space_group": "Pm-3m", "property": "relaxed structure and ground state", "method": {"name": "PBE", "program": "dft", "in_general": "The crystal is relaxed with density functional theory in a plane-wave PAW code, using PBE, a GGA functional, with spin. DFT starts from a learned potential's guess (PET-MAD or PET-OMat) where that lies near the starting structure, and from the starting structure too where the guess goes far. A few collinear magnetic orders are tried wherever a moment survives, and the relaxation keeps the starting symmetry unless such an order lowers it. All this is at 0 K, for perfectly ordered crystals, without zero-point energy, spin–orbit coupling, a Hubbard U or long-range dispersion forces."}, "structure": {"cell": {"a": 2.893}, "sites": [["Ni", "1a", 0, 0, 0], ["Al", "1b", 0.5, 0.5, 0.5]], "relaxed_in": "PBE", "starting_structure": "a measured one from the Crystallography Open Database", "before_relaxation": {"space_group": "Pm-3m", "cell": {"a": 2.881}, "sites": [["Ni", "1a", 0, 0, 0], ["Al", "1b", 0.5, 0.5, 0.5]]}}, "values": {"volume_Å3_per_atom": 12.1, "density_g_per_cm3": 5.88, "formation_energy_eV_per_atom": -0.654, "band_gap_eV": 0.0, "magnetic_order": "none"}, "measured": ["Measured at an unlisted temperature: a = 2.881 Å (Wyckoff, Crystal Structures, volume 1, 1963; COD 9008802). The relaxed volume is 1.2% larger."], "notes_on_the_results": {"notes": ["Relaxed NiAl: space group Pm-3m, 2 atoms in the primitive cell, 12.10 Å³ per atom, 5.88 g/cm³", "Neighbours: Ni has 8 Al at 2.51 Å and 6 Ni at 2.89 Å. Al has 8 Ni at 2.51 Å and 6 Al at 2.89 Å.", "Formation energy: −0.654 eV per atom, from ferromagnetic fcc Ni (space group Fm-3m) and fcc Al (space group Fm-3m).", "Magnetism: no moments. No lower state came from starting with parallel spins.", "Band gap (PBE): none, so it is a metal. The density of states at the Fermi level, averaged over about 0.1 eV, is 0.42 per eV per atom."]}, "run_times": {"this_calculation": ["PBE single point, 4 runs (2 atoms): from 1 s (2,000 k-points, light settings) to 3 s (2,000 k-points, spin-polarised, light settings) on 4 vCPUs, summing to 9 s.", "PBE relaxation, 2 runs (2 atoms): 3 s (3,456 k-points, 5 steps) and 8 s (8,788 k-points, 4 steps) on 4 vCPUs (AMD EPYC).", "PBE single point with band energies (2 atoms, 2,048 k-points, bands at 288 k-points): 2 s on 4 vCPUs (Intel Xeon).", "Together these used 88 vCPU-seconds."]}}